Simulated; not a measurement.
{"property": "core-level binding energies and their shifts (XPS)", "surface": "bare NiSi(010), in the setting Pnma, whose b is the shortest axis", "species": "SiH3Cl (chlorosilane), after a reaction on the surface. It is split into SiH3 (bonded to the surface's Ni and Si) and Cl (bonded to the surface's Si). Within the adsorbate 1 Si–Cl bond opened.", "structure_from": "r²SCAN+rVV10 in our DFT code relaxed it, after a search with a learned potential. That search was for the whole adsorbate and met this product on the way, so other products may lie lower, and the barrier to it wasn't calculated. In that functional it lies at -1.98 eV from the clean slab and the free adsorbate.", "series": ["Core levels of the products of the adsorption of the chlorosilanes on bare NiSi(010), in the setting Pnma, whose b is the shortest axis, changing the number of Cl", "Core levels of the products of the adsorption of SiH3Cl on bare silicides and aluminides, changing the compound"], "slab": "The slab was cut from the bulk crystal, with 5 atomic layers. The lowest 2 are held at the bulk's places. Here its cell has 40 Ni, 41 Si, 3 H and Cl in all, on 1.13 nm², which makes 0.89 of the added species per nm². This five-layer slab takes a (1×2) distortion of up to 0.5 Å, which is calculated and not a measured one, and an adsorbate can change it. The clean face is metastable, as a rearranged form of a slab of 80 atoms lies about 0.1 eV lower in r²SCAN+rVV10.", "definition": "A binding energy is the energy that takes one electron out of that atom's core shell, with the other electrons relaxed and the nuclei held, as in the main line of an X-ray photoelectron spectrum (XPS). It counts from the Fermi level. For a shift from a gas, the clean face's work function is added. A shift is this line less the other, so that a positive one is a higher binding energy. Its initial-state part is the change in the depth of the shell's Kohn–Sham level without a hole, and its final-state part is the rest, which is negative where the hole is better screened. Satellites, multiplets and vibrations are left out.", "method": "Plane-wave PAW DFT in VASP 6.6.1, in r²SCAN, RPBE and PBEsol, all on that one structure, with a cutoff of 450 eV, real-space projectors, Gaussian smearing of 0.15 eV, a shifted 3×3 mesh, and the Coulomb kernel cut off across the vacuum. The PAW files are Ni, Si_GW, H and Cl_GW. Each energy is the difference of two self-consistent total energies, with and without the hole (ΔSCF). The hole is spherical and has no spin, and the rest of the core is frozen. The runs have no spin. The electron goes to the Fermi level. Our own classical correction, for a charge and its mirror image with the calculated dipole, takes out the repulsion of the hole's periodic images. Charges are Bader's, from critic2, and count the hole's own. They're only a rough guide to a shift, since a hole makes its atom's basin swell, and the border between two atoms of one element moves easily. So a species' gain of Bader electrons overstates what the hole draws from the slab, most of all where its atom is bonded to the surface. A bond here is a distance within about 0.4 Å of the sum of two covalent radii. For H that is 0.3 Å, so a line's fragment may be named without an H that bridges to the surface.", "scale": "The calculation gives only differences, so each functional is made to match one measured line of each element, which no shift depends on: Si 2p3/2 at 107.1 eV in SiH4 gas (our estimate from the 107.3 eV that Ozaki et al., 2016 give for Si 2p, which we take for the doublet's centre); Cl 2p3/2 at 207.39 eV in HCl gas (as given by Beach, 1985); Ni 2p3/2 at 852.8 eV from the Fermi level in NiAl (as given by Hsu et al., 1988).", "known_errors": "Our lab check was on faces of metals, clean and with atoms or small molecules. r²SCAN missed 19 measured shifts of the substrate's own top atoms by 0.07 eV on average, or 20% of their mean size (RPBE by 0.06 eV and PBEsol by 0.06 eV), and by 0.1 at most, and had the right sign in 15 of the 15 of 0.2 eV or more. It missed 34 binding energies by 0.20 eV on average, or 0.05% (RPBE by 0.26 eV and PBEsol by 0.27 eV), and by 0.7 at most. In a change of those from one species or surface to another it missed by 0.29 eV, or 23% of the changes' mean size. That met our own marks. It had no case like this one, with such a species on this sort of substrate, so these values' errors may be larger. The scale of Ni is set in a metallic crystal, and carries over to other materials less well. On such scales r²SCAN's binding energies of gases were off from measurements by -0.1 to +0.1 eV for Sn, -1.2 to -0.3 eV for Ti, -1.1 to -0.3 eV for Cr, +0.3 to +0.4 eV for Fe and +0.2 to +0.9 eV for Co (at most 0.3%), and no other element was tested. A distance between such a line and another element's has that error too, and shifts between like compounds should be surer. On the molecules by which we chose the PAW files, r²SCAN's shifts differed on average from those of all-electron PySCF, whose whole core relaxes, by 0.18 eV for Si (7%; 6 molecules; 0.11 eV in the final-state part alone), 0.09 eV for Cl (3%; 7 molecules; 0.03 eV in the final-state part alone) and 0.08 eV for Ni (8%; 3 molecules; 0.23 eV in the final-state part alone). In tests on Al, Cu or Ru, a line moved by 0.02 eV on average and 0.07 at most with the holes twice as far apart, at the same coverage (6 holes, in PBEsol); by 0.01 eV on average and 0.02 at most with a finer k-mesh (6 holes, in PBEsol); by 0.04 eV on average and 0.14 at most with a cutoff of 600 eV and exact projectors (6 holes, in r²SCAN). At the top of a tall species the holes' distance moved one by 0.11 eV. No thicker slab of a metal was tested. No shift of a surface species from a free molecule was checked against measurements, and such a one also has the error of the face's vacuum level. The lines are for this coverage, and include the field of the species in the other cells. In three PBEsol tests outside metals, a quarter of the coverage moved a line by 0.14 to 0.37 eV, or 14 to 27% of the species' change to the vacuum level. A line also depends on its structure: bonds 0.02 Å shorter moved one molecule's Hf 4f by 0.22 eV.", "substrate": {"about": "Its own lines are of a hole in a supercell of 96 atoms of the bulk crystal, at the slab's calculated lattice. The scales' crystals have lattices of their own, so even a pure metal's line can differ a little from the one that sets its scale.", "binding_energy_eV": {"Ni 2p3/2": {"r²SCAN": 853.74, "RPBE": 853.68, "PBEsol": 853.66}, "Si 2p3/2": {"r²SCAN": 99.57, "RPBE": 99.68, "PBEsol": 99.77}}, "clean_face's_work_function_eV": {"r²SCAN": 4.72, "RPBE": 4.54, "PBEsol": 4.73}, "work_function_with_the_species_in_r²SCAN_eV": 4.68}, "lines": [{"line": "Si 2p3/2", "atom": "Si1", "which_is": "Si in SiH3, bonded to 3 H, and to 2 Ni and Si of the surface", "atoms_like_it_with_itself": 1, "bond_lengths_ang": {"H": [1.49, 1.61, 1.65], "surface Ni": [2.32, 2.48], "surface Si": [2.34]}, "height_over_the_clean_face's_outermost_heavy_atom_ang": 1.7, "binding_energy_eV": {"r²SCAN": 100.11, "RPBE": 100.12, "PBEsol": 100.15}, "shifts": [{"from": "the substrate's own line", "eV": {"r²SCAN": 0.54, "RPBE": 0.44, "PBEsol": 0.38}, "initial-state_part_in_r²SCAN_eV": 0.13, "final-state_part_in_r²SCAN_eV": 0.41}, {"from": "free SiH3Cl's Si bonded to 3 H and Cl", "eV": {"r²SCAN": -3.22, "RPBE": -3.31, "PBEsol": -3.11}, "initial-state_part_in_r²SCAN_eV": 0.28, "final-state_part_in_r²SCAN_eV": -3.5}], "in_r²SCAN": {"bader_charge_without_and_with_the_hole_e": [1.63, 0.4], "species'_gain_of_bader_electrons_with_the_hole": 1.21, "correction_for_the_hole's_images_already_included_eV": -0.01}}, {"line": "Cl 2p3/2", "atom": "Cl2", "which_is": "Cl, bonded to Si of the surface", "atoms_like_it_with_itself": 1, "bond_lengths_ang": {"surface Si": [2.11]}, "height_over_the_clean_face's_outermost_heavy_atom_ang": 2.1, "binding_energy_eV": {"r²SCAN": 198.76, "RPBE": 198.75, "PBEsol": 198.78}, "shifts": [{"from": "free SiH3Cl's Cl bonded to Si", "eV": {"r²SCAN": -2.78, "RPBE": -2.93, "PBEsol": -2.77}, "initial-state_part_in_r²SCAN_eV": 0.19, "final-state_part_in_r²SCAN_eV": -2.97}], "in_r²SCAN": {"bader_charge_without_and_with_the_hole_e": [-0.77, -0.09], "species'_gain_of_bader_electrons_with_the_hole": 0.45, "correction_for_the_hole's_images_already_included_eV": -0.02}}, {"line": "Ni 2p3/2", "atom": "Ni3", "which_is": "surface Ni bonded to H and 5 Si, and to Si of the species", "atoms_like_it_with_itself": 1, "bond_lengths_ang": {"H": [1.6], "Si": [2.32, 2.37, 2.45, 2.64, 2.64], "species Si": [2.32]}, "height_over_the_clean_face's_outermost_heavy_atom_ang": 0.2, "binding_energy_eV": {"r²SCAN": 853.18, "RPBE": 853.15, "PBEsol": 853.16}, "shifts": [{"from": "the substrate's own line", "eV": {"r²SCAN": -0.56, "RPBE": -0.53, "PBEsol": -0.5}, "initial-state_part_in_r²SCAN_eV": -0.35, "final-state_part_in_r²SCAN_eV": -0.21}], "in_r²SCAN": {"bader_charge_without_and_with_the_hole_e": [-0.2, 0.12], "correction_for_the_hole's_images_already_included_eV": 0.0}}, {"line": "Si 2p3/2", "atom": "Si4", "which_is": "surface Si bonded to 4 Ni and Si, and to Si of the species", "atoms_like_it_with_itself": 1, "bond_lengths_ang": {"Ni": [2.28, 2.35, 2.4, 2.64], "Si": [2.48], "species Si": [2.34]}, "height_over_the_clean_face's_outermost_heavy_atom_ang": 0.1, "binding_energy_eV": {"r²SCAN": 99.21, "RPBE": 99.3, "PBEsol": 99.43}, "shifts": [{"from": "the substrate's own line", "eV": {"r²SCAN": -0.36, "RPBE": -0.37, "PBEsol": -0.33}, "initial-state_part_in_r²SCAN_eV": -0.29, "final-state_part_in_r²SCAN_eV": -0.07}], "in_r²SCAN": {"bader_charge_without_and_with_the_hole_e": [0.3, -0.76], "correction_for_the_hole's_images_already_included_eV": 0.0}}, {"line": "Ni 2p3/2", "atom": "Ni5", "which_is": "surface Ni bonded to H and 4 Si, and to Si of the species", "atoms_like_it_with_itself": 1, "bond_lengths_ang": {"H": [1.64], "Si": [2.25, 2.27, 2.32, 2.41], "species Si": [2.48]}, "height_over_the_clean_face's_outermost_heavy_atom_ang": 0.1, "binding_energy_eV": {"r²SCAN": 853.27, "RPBE": 853.23, "PBEsol": 853.23}, "shifts": [{"from": "the substrate's own line", "eV": {"r²SCAN": -0.47, "RPBE": -0.45, "PBEsol": -0.43}, "initial-state_part_in_r²SCAN_eV": -0.46, "final-state_part_in_r²SCAN_eV": -0.01}], "in_r²SCAN": {"bader_charge_without_and_with_the_hole_e": [-0.4, -0.02], "correction_for_the_hole's_images_already_included_eV": 0.0}}, {"line": "Si 2p3/2", "atom": "Si6", "which_is": "surface Si bonded to 4 Ni and Si, and to Cl of the species", "atoms_like_it_with_itself": 1, "bond_lengths_ang": {"Ni": [2.25, 2.38, 2.42, 2.44], "Si": [2.46], "species Cl": [2.11]}, "height_over_the_clean_face's_outermost_heavy_atom_ang": 0.1, "binding_energy_eV": {"r²SCAN": 99.87, "RPBE": 99.92, "PBEsol": 100.03}, "shifts": [{"from": "the substrate's own line", "eV": {"r²SCAN": 0.3, "RPBE": 0.25, "PBEsol": 0.26}, "initial-state_part_in_r²SCAN_eV": 0.22, "final-state_part_in_r²SCAN_eV": 0.08}], "in_r²SCAN": {"bader_charge_without_and_with_the_hole_e": [0.84, 0.06], "correction_for_the_hole's_images_already_included_eV": 0.0}}], "agreement_of_the_functionals": {"shifts_whose_sign_they_agree_on": 7, "shifts_whose_sign_they_disagree_on": 0, "their_mean_span": "0.10 eV, or 9% of the shifts' mean size"}, "clean_face's_top_atoms'_binding_energies_in_r²SCAN_eV": ["Si bonded to 4 Ni and Si, 0.0 Å deep: 98.99", "Ni bonded to 4 Si, 0.0 Å deep: 852.90", "Si bonded to 5 Ni, 0.0 Å deep: 99.49", "Ni bonded to 5 Si, 0.1 Å deep: 852.82", "Ni bonded to 6 Si, 1.4 Å deep: 853.49", "Si bonded to 6 Ni and Si, 1.7 Å deep: 99.35", "Ni bonded to 6 Si, 2.0 Å deep: 853.55"], "structure": {"about": "In Å, with z along the outward normal. The atoms with lines are numbered, and the rest of the species and the slab's nearest atoms follow.", "cell_ang": [[10.179, 0.0, 0.0], [0.0, 11.095, 0.0], [0.0, 0.0, 20.0]], "atoms": ["Si1 0.00 0.00 0.00", "Cl2 1.50 -2.93 0.34", "Ni3 -0.63 1.60 -1.56", "Si4 -1.42 -0.92 -1.61", "Ni5 1.82 0.59 -1.58", "Si6 1.07 -3.52 -1.63", "H 1.61 0.01 -0.06", "H -0.16 -0.20 1.46", "H -0.59 1.54 0.04", "Ni -0.64 -4.98 -1.76", "Si 3.58 -0.80 -1.79", "Si 2.84 1.56 -3.37", "Ni -3.15 0.57 -1.72", "Si 0.36 -0.23 -3.19", "Si 1.25 2.92 -1.80", "Ni -0.50 -2.49 -3.10", "Si -2.14 1.54 -3.39", "Ni -3.06 -1.91 -3.06", "Ni 1.94 -5.77 -1.86", "Ni 2.01 -1.88 -3.16", "Si -1.39 3.92 -1.74", "Si 2.92 -4.09 -3.15", "Ni -0.48 3.00 -3.64", "Ni 4.49 1.32 -1.85", "Si 0.36 -5.97 -3.43", "Si 1.08 -3.02 -4.94", "Si -1.45 -1.38 -4.92", "Ni 1.95 0.15 -4.98", "Si 6.28 2.80 -1.75", "Ni -0.61 0.83 -5.01"]}, "run_times": ["the ground state of a slab in VASP, in PBEsol and then RPBE and then r²SCAN (85 atoms): 1,872 s on 16 vCPUs (AMD EPYC).", "a core hole of a slab in VASP, in PBEsol and then RPBE and then r²SCAN, 6 runs (85 atoms): 1,085 to 2,299 s each on 16 vCPUs (AMD EPYC, Intel Xeon)."]}